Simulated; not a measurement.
{"formula": "Ti3NbN4", "space_group": "Pm-3m", "property": "surface energy and work function", "of": {"face": "(2 1 0)", "terminations": ["TiNbN2, with Ti2N2 at 0.96 Å beneath it as cut", "Ti2N2, with TiNbN2 at 0.96 Å beneath it as cut"]}, "method": {"name": "r²SCAN on a slab", "program": "dft", "known_error": "In our r²SCAN tests, work functions were 0.2 eV too low on average and up to 0.7 (37 faces of 16 crystals), and five elements' mean surface energies within 21% of measurement; compounds' are untested."}, "notes": ["The surface stress is rough: in our test on one face of a metal, it went from 0.8 to 1.9 N/m with the mesh and the thickness.", "The cut breaks 24.4 Ti–Nb (3.03 Å), 24.4 Ti–Ti (3.03 Å), 21.9 Ti–N (2.14 Å) and 7.3 Nb–N (2.14 Å) bonds per nm², for the two new faces together.", "The slab's two sides differ, so its energy and stress are their means, and any pair of numbers is in the order of the terminations.", "The slab is bare and stoichiometric. A learned potential (PET-OMat) chose its cut and starting positions, from which r²SCAN relaxed it, with its middle held. A reconstruction may have been missed, and no other thickness was tried."], "values": {"mean_surface_energy_J_per_m2": 2.18, "work_function_eV": [2.95, 2.95], "mean_tensile_surface_stress_averaged_over_directions_N_per_m": 1.5, "outer_atoms_move_out_from_slab_middle_A": [{"Ti": -0.22, "Nb": -0.21, "N": -0.01}, {"Ti": -0.23, "N": -0.04}]}, "structure": {"cell": {"a": 4.285}, "sites": [["Ti", "3c", 0, 0.5, 0.5], ["Nb", "1a", 0, 0, 0], ["N", "1b", 0.5, 0.5, 0.5], ["N", "3d", 0.5, 0, 0]], "relaxed_in": "r²SCAN", "starting_structure": "an ordered model of a disordered alloy, made by putting other elements into a structure from the Materials Project or the Crystallography Open Database and relaxing it with the learned potential PET-OMat", "slab": {"atoms": 48, "thickness_A": 11.5, "surface_cell": {"a": 4.29, "b": 9.58, "gamma": 90.0}}}, "ground_state": {"method": "r²SCAN", "program": "dft", "energy_above_hull_meV_per_atom": 61, "magnetic_order": "none"}, "notes_on_the_results": {"notes": ["Another cut of this face gives 2.24 J/m², as the mean of its two sides."]}, "run_times": {"this_property": ["The learned potential PET-OMat, first guess at the structure, which DFT may not use (8 atoms): 8 s on 4 vCPUs (Intel Xeon).", "The learned potential PET-OMat, screening and relaxations of candidate slabs, 3 runs (at most 112 atoms): from 21 s (1 face) to 40 s (7 faces) on 16 vCPUs, summing to 90 s.", "r²SCAN relaxation in a fixed cell, 4 runs (cell with vacuum): from 11 s (24 atoms, 81 k-points, 5 steps) to 76 s (48 atoms, 36 k-points, 6 steps) on 16 vCPUs (AMD EPYC), summing to 3.7 min.", "r²SCAN single point, 4 runs (cell with vacuum): from 10 s (24 atoms, 169 k-points) to 68 s (48 atoms, 78 k-points) on 16 vCPUs (AMD EPYC), summing to 3.1 min.", "r²SCAN single point, 3 runs (8 atoms): from 13 s (2,704 k-points) to 38 s (2,652 k-points) on 4 vCPUs, summing to 71 s.", "Together these used 2.3 vCPU-hours.", "These runs were for 4 cuts of its faces together."]}}